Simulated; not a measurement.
{"formula": "Sc2Co3Al", "space_group": "P6_3/mmc", "property": "optical response and colour of a metal", "method": {"name": "r²SCAN", "program": "dft", "known_error": "In our tests on 21 metals, its reflectance near 633 nm missed the measured one by 4 percentage points in the median, but by 19 to 28 in copper, TiN and AuAl₂, and in an earlier test by 38 in VN."}, "notes": ["The spectrum is that of independent particles, without local fields or spin–orbit coupling. The free electrons' damping isn't calculated, but taken as 0.1 eV. The transitions between bands are smeared by 0.1 eV, and their lifetimes, which would smooth peaks and dips, are left out.", "A reflectance is a flat surface's at normal incidence, and the colour is that of its mirror reflection in daylight. They and ε are means over polarisations. The film is free-standing and has that mean ε, and the sunlight is AM1.5G. The sphere is far smaller than the wavelength, and a value for a range is a mean over photon energy. The dip is the lowest clear local minimum from 390 to 750 nm, and its place is only rough.", "These are the figures of the magnetic order that is given, and can change much with that order. The plasma energy and colour can be far off if the moments are false.", "The lowest plasmon is taken as the first energy at which ε₁ rises through zero with an ε₂ under 2, or under 5 if that zero is sharp. The strongest peak of energy loss can lie far higher. Over 8 eV ε₁ often grazes zero, so the plasmon can be many eV wide, and another zero could have counted. Its energy hasn't been tested against measurement.", "The remaining notes are on the crystal's structure and ground state.", "r²SCAN can give a metal moments that are too large, or that the real one lacks, and can choose the wrong order."], "structure": {"cell": {"a": 4.972, "c": 8.207}, "sites": [["Sc", "4f", "1/3", "2/3", 0.0685], ["Co", "6h", 0.8271, 0.6542, 0.25], ["Al", "2a", 0, 0, 0]], "relaxed_in": "r²SCAN", "starting_structure": "a calculated one from the Alexandria database"}, "values": {"unscreened_plasma_energy_of_free_electrons_eV": 2.91, "least_unscreened_plasma_energy_over_polarisations_eV": 2.49, "polarisation_of_plasmon_and_onset": "along c", "lowest_plasmon_eV": 14.83, "interband_onset_eV": null, "reflectance_percent": {"450 nm": 61, "550 nm": 56, "633 nm": 57, "650 nm": 58}, "permittivity_at_633_nm": {"ε1": -3.0, "ε2": 20}, "dip_in_reflectance": {"wavelength_nm": 580, "reflectance_percent": 56}, "interband_ε2": {"0.5 eV": 89, "0.75 eV": 52, "1 eV": 37, "1.25 eV": 35, "1.5 eV": 32, "2 eV": 20, "3 eV": 11, "5 eV": 7.0}, "plasmonic_quality_−ε1/ε2_at_633_nm": 0.15, "colour_CIELAB": {"L*": 80, "a*": 1, "b*": -3, "C*": 3}, "sunlight_absorbed_by_an_opaque_piece_percent": 38, "daylight_through_a_10_nm_film_percent": 21, "width_of_hyperbolic_range_eV": 0.0, "absorption_of_a_small_sphere_in_water_um2_per_um3": {"400 to 700 nm": 16, "700 to 1350 nm": 4.4}, "mean_interband_ε2_from_800_to_2500_nm": 46}, "ground_state": {"method": "r²SCAN", "program": "dft", "energy_above_hull_meV_per_atom": 0, "magnetic_order": "ferromagnetic"}, "notes_on_the_results": {"notes": ["The free electrons' plasma energy is 2.91 eV (2.5 across c and 3.6 along c). The plasmon is given for light polarised along c, where the crystal conducts best. That polarisation's ε₁ first rises through zero at 0.39 eV, but with an ε₂ of 123 that is too damped to count as a plasmon. The lowest zero that is sharp, or has little loss, is the plasmon at 14.83 eV.", "For light polarised along c, the ε₂ of the transitions between bands is already over 1 at 0.3 eV, the lowest energy that is looked at, so no onset is given. A clear window, in which it stays under 1 just above the plasmon, is looked for only where the plasmon lies under 5 eV.", "At 633 nm, depending on the polarisation, it reflects 56% across c and 59% along c, a contrast of 3 points.", "The absorption of a small sphere of it in water has no strong, clear peak between 0.5 and 5 eV, but rises to 74 μm² per μm³ by 5 eV. The sphere's plasmon needs ε₁ near −3.5 and a small ε₂.", "From 0.79 eV to 1.38 eV, ε₁ is negative for one polarisation and positive for another, and that is the widest of several such stretches. But to count as hyperbolic it has to be larger in size than ε₂ in both, and no such range is 0.05 eV wide. Within that stretch it comes nearest at 1.00 eV, where ε is 9.3 + 39i across c and −25 + 37i along c."]}, "run_times": {"this_property": ["r²SCAN single point with independent-particle optics (12 atoms, 600 k-points, 186 bands, k·p interpolation between the k-points, spin-polarised): 92 s on 16 vCPUs (AMD EPYC)."]}}